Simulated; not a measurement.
{"formula": "ScNiGa2", "space_group": "Cmcm", "property": "electric field gradients and quadrupole couplings", "method": {"name": "r²SCAN", "program": "our DFT code", "known_error": "In our tests on 74 crystals, 83 quadrupole couplings of various elements lay typically 10% from the measured ones, and within 25% four times in five, though small ones can be far off."}, "notes": ["The gradients are for atoms at rest. Vzz is the tensor's principal value of largest size. A coupling is the size of eQVzz/h, for the isotope's tabulated quadrupole moment Q (Stone, IAEA, INDC(NDS)-0833, 2021).", "The gradient at Ni is less sure than the known error says. In our repeats of gradients over 0.3 × 10²¹ V/m² that passed our other checks, our DFT code's and VASP's sizes differed by over a quarter at 17 of 48 sites of Ni and 12 of 44 of Ir, against 4% of all others."], "caution": "Some of these results are doubtful; see the notes after them.", "structure": {"cell": {"a": 4.015, "b": 9.507, "c": 6.41}, "sites": [["Sc", "4c", 0, 0.0755, 0.25], ["Ni", "4c", 0, 0.7931, 0.25], ["Ga", "8f", 0, 0.3621, 0.0506]], "relaxed_in": "r²SCAN", "starting_structure": "a measured one from the Crystallography Open Database"}, "values": {"sites": {"Sc": {"Vzz_1e21_V_per_m2": -2.14, "asymmetry": 0.8, "isotope": "45Sc", "quadrupole_coupling_size_MHz": 11.4, "highest_NQR_line_MHz": 2.27}, "Ni": {"Vzz_1e21_V_per_m2": 2.84, "asymmetry": 0.44, "isotope": "61Ni", "quadrupole_coupling_size_MHz": 11.1, "highest_NQR_line_MHz": 5.74}, "Ga": {"Vzz_1e21_V_per_m2": 5.24, "asymmetry": 0.06, "Vzz_axis": "along b", "isotope": "69Ga", "quadrupole_coupling_size_MHz": 21.7, "highest_NQR_line_MHz": 10.8}}}, "ground_state": {"method": "r²SCAN", "program": "our DFT code", "energy_above_hull_meV_per_atom": 0, "magnetic_order": "none"}, "notes_on_the_results": {"notes": ["By Löwdin's projections, Ga's p orbital along the axis of Vzz holds 0.77 electrons, and the two across it 0.88 each on average. These counts move charge from anions to cations, so they compare only between sites with like neighbours, and to about 0.03 electron. So small an imbalance says little about the gradient.", "At Sc and Ni, a coarser mesh of k-points may change the gradient by up to a quarter, or by 0.04 × 10²¹ V/m² where it is small."]}, "run_times": {"this_property": ["Our DFT code, r²SCAN single point with electric field gradients, 2 runs (8 atoms): 13 s (1,470 k-points) and 14 s (3,240 k-points) on 16 vCPUs.", "Our DFT code, r²SCAN single point (8 atoms, 800 k-points): 17 s on 4 vCPUs (AMD EPYC).", "Together these used 8.3 vCPU-minutes."]}}